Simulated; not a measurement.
{"formula": "BaYCuCoO5", "space_group": "P4/nmm", "property": "altermagnetism and spin splitting", "method": {"name": "r²SCAN+U (U = 3 eV on Cu and 2.3 eV on Co)", "program": "dft", "known_error": "Its classing of a given order agreed with a second analysis for all 137 antiferromagnets in our tests, so it is as sure as the calculated order and structure."}, "notes": ["The remaining notes are on the crystal's structure and ground state.", "In our tests on ten oxides and oxychlorides of divalent Cu, the gap in r²SCAN with a U missed measured ones by 0.4 eV on average, and was from 1.0 too narrow to 0.4 too wide.", "r²SCAN+U can choose the wrong magnetic order, or give one to a crystal that really has none.", "Where Cu is beyond divalent, the gap and the moments can be false: r²SCAN with a U gave both to LaCuO₃, whose films are paramagnetic metals (Wang et al., arXiv:2504.07369, 2025)."], "values": {"is_altermagnet": false, "largest_spin_moment_within_a_sphere_μB": 2.71}, "structure": {"origin_choice": 2, "cell": {"a": 5.487, "c": 7.543}, "sites": [["Ba", "2a", 0.75, 0.25, 0], ["Y", "2b", 0.75, 0.25, 0.5], ["Cu", "2c", 0.25, 0.25, 0.286], ["Co", "2c", 0.25, 0.25, 0.7497], ["O", "2c", 0.25, 0.25, 0.9868], ["O", "8j", 0.0022, 0.0022, 0.6865]], "relaxed_in": "r²SCAN+U (U = 3 eV on Cu and 2.3 eV on Co)", "starting_structure": "a calculated one from the Alexandria database"}, "ground_state": {"method": "r²SCAN+U", "program": "dft", "energy_above_hull_meV_per_atom": 5, "magnetic_order": "antiferromagnetic"}, "notes_on_the_results": {"notes": ["In the calculated order, spins are opposed in all of the Co–Cu pairs at 3.50 Å and in all at 3.89 Å. The real crystal's pattern can be another.", "It isn't an altermagnet, since a translation takes one spin's atoms to the other's, which makes the two spins' bands the same at every k-point. None of the orders that were searched is one."]}}